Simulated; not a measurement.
{"material": "amorphous Zr₄₉Nb₄₀Hf₁₁ oxide", "family": "optical oxide films and glasses", "design": {"base": "Zr", "second": "Hf", "second_percent": 11, "third": "Nb", "third_percent": 40, "fourth": null, "fourth_percent": 0}, "nominal_atomic_percent": {"Hf": 3.44, "Nb": 12.5, "O": 68.75, "Zr": 15.31}, "method": "One cell of this glass, which learned potentials quenched from the melt and DFT then relaxed. One cell's values scatter about the glass's. Springs kept the hot anions from pairing. So fast a quench leaves more disorder than a real glass has, and the composition may really crystallise or unmix. VASP then calculated the cells in r²SCAN+rVV10 at one k-point, without spin. A cell counts as relaxed if no force is over 0.15 eV/Å. A learned potential proposes how the ions follow a strain or a field, and directions in which it slides are pinned. That can leave one cell's modulus a fifth too high. The moduli are Voigt's averages, an upper bound. Neighbours are counted within 1.32 times the cation's usual distance to its three nearest anions, and their means are over the cations. The mean bond length averages each kind of bond's median. The formation energy is from the elements' crystals and molecules, whose runs had their own cutoff and k-meshes, with no correction. The electrons' responses are plain r²SCAN's. The spectrum is of independent electrons on a finer mesh, with the empty bands raised by HSE06's shift. Tauc's line is fitted where α is 30,000 to 200,000 per cm, and no gap is given where it ends well below the cells' lowest transitions. The index is at 633 nm, from ε∞ in a finite field, with that spectrum's dispersion.", "check_against_measurements": {"summary": "Against measurements on dense films and bulk glasses of oxides and oxynitrides, this method's mean error, and its root-mean-square error in a change, were: density 1% low and 5% (45 cases); Young's modulus 18% low and 21% (29 cases); index 1% high and 3% (34 cases); dielectric constant κ 3% low and 37% (76 cases); Tauc gap 13% low and 23% (31 cases, and 1 with no value). Over amorphous materials of all sorts, they were 1% high and 2% for 50 bond lengths, and 1% high and 13% for 53 coordination numbers. No formation energy or thermal conductivity was compared.", "properties": {"density": {"bar": "met", "least_change_taken_as_resolved": "12%"}, "Young's modulus": {"bar": "missed, with an error in a change of 21% (23% among films), against a bar of 11% and 64% for predicting no change", "least_change_taken_as_resolved": "26%"}, "refractive index": {"bar": "missed, with an error in a change of 4.1% among films, against a bar of 3.5% and 19% for predicting no change", "least_change_taken_as_resolved": "7%"}, "dielectric constant κ": {"bar": "missed, with an error in a change of 37% (45% among films), against a bar of 15% and 90% for predicting no change", "least_change_taken_as_resolved": "57%"}, "Tauc gap": {"bar": "missed, with an error in a change of 23%, against a bar of 9% and 39% for predicting no change", "least_change_taken_as_resolved": "26%"}, "mean bond length": {"bar": "missed, with an error in a change of 2.7% among films, against a bar of 2% and 22% for predicting no change", "least_change_taken_as_resolved": "4%"}, "mean coordination number": {"bar": "missed, with an error in a change of 13% (15% among films), against a bar of 10% and 69% for predicting no change", "least_change_taken_as_resolved": "17%"}}}, "known_limit": "In the comparison with measurements, five of nine films with much La or Zr had a calculated κ of 1.6 to 1.8 times the measured one, though two of LaLuO₃ had a third too little. So a rise in κ that comes from adding either may not be real.", "atoms_in_the_cell": {"Hf": 3, "Nb": 12, "O": 66, "Zr": 15}, "density_g_per_cm3": 5.263, "youngs_modulus_gpa": 89.947, "mean_coordination": 5.933, "mean_bond_length_angstrom": 2.055, "formation_energy_ev_per_atom": -3.306, "static_dielectric_constant": 22.583, "refractive_index": 2.153, "tauc_gap_ev": 4.501, "bulk_modulus_gpa": 74.113, "shear_modulus_gpa": 34.656, "electronic_dielectric_constant": 4.446, "hse06_gap_between_levels_at_gamma_ev": 4.144, "failures": [], "structure_from_the_learned_potential": {"cubic_cell_side_angstrom": 10.862, "positions_angstrom": {"Hf": [[3.457, 2.422, 10.122], [4.457, 1.972, 2.255], [5.265, 0.885, 7.044]], "Nb": [[2.563, 5.746, 9.108], [4.508, 4.467, 6.346], [7.561, 2.391, 4.539], [10.78, 2.545, 9.103], [6.248, 8.6, 7.189], [10.099, 2.099, 1.599], [3.2, 5.563, 3.355], [1.047, 9.799, 1.068], [3.218, 9.118, 5.698], [10.217, 6.862, 10.275], [7.137, 5.831, 10.019], [9.401, 8.657, 7.111]], "O": [[6.542, 8.755, 1.591], [9.628, 3.655, 2.523], [10.637, 7.485, 6.049], [6.367, 2.718, 2.772], [8.823, 2.659, 9.42], [0.784, 5.725, 10.12], [5.413, 0.135, 2.389], [5.126, 5.265, 4.504], [1.836, 2.607, 8.77], [2.576, 9.423, 2.129], [1.422, 9.767, 5.204], [7.966, 7.973, 6.049], [2.012, 10.213, 10.445], [3.332, 1.961, 3.843], [8.594, 0.985, 3.672], [9.896, 6.949, 3.547], [4.576, 9.114, 0.098], [10.305, 7.92, 8.684], [9.766, 10.213, 6.209], [1.958, 9.771, 7.829], [0.376, 1.688, 3.209], [7.118, 6.65, 3.414], [6.126, 7.17, 9.174], [0.982, 1.554, 5.751], [0.125, 2.894, 0.167], [4.012, 5.464, 7.777], [8.196, 7.677, 10.793], [2.913, 1.779, 0.972], [6.797, 5.59, 0.972], [7.621, 4.306, 4.219], [4.24, 4.216, 2.337], [1.467, 5.595, 7.584], [8.574, 2.519, 6.092], [3.53, 0.221, 6.181], [6.696, 1.788, 8.185], [9.663, 6.064, 1.172], [7.226, 10.807, 10.805], [4.146, 8.554, 7.27], [6.695, 4.155, 9.36], [5.737, 6.978, 6.336], [6.064, 1.735, 5.32], [0.189, 9.671, 3.141], [2.527, 7.404, 5.068], [8.3, 1.756, 1.11], [8.657, 9.41, 2.604], [4.159, 2.764, 6.914], [8.884, 5.604, 9.346], [0.13, 8.259, 0.534], [8.703, 5.436, 6.66], [4.379, 9.196, 4.297], [4.263, 6.896, 2.531], [5.552, 9.889, 8.683], [6.201, 10.108, 6.178], [1.574, 6.641, 2.861], [10.62, 0.306, 0.998], [7.893, 9.01, 8.319], [2.929, 7.453, 9.577], [2.885, 4.525, 5.08], [5.317, 2.305, 0.139], [0.179, 4.566, 4.752], [1.753, 4.227, 2.706], [6.413, 4.366, 6.607], [10.319, 3.758, 7.712], [3.347, 4.424, 10.182], [3.748, 0.839, 8.752], [10.835, 0.893, 8.416]], "Zr": [[0.737, 8.003, 4.191], [7.198, 6.062, 5.392], [4.516, 8.936, 2.234], [7.443, 10.824, 2.061], [7.063, 1.89, 10.148], [3.489, 9.413, 9.184], [10.716, 0.199, 4.566], [1.963, 0.808, 7.47], [6.553, 8.971, 10.325], [8.336, 7.539, 2.097], [6.179, 4.787, 2.75], [10.735, 5.422, 6.469], [10.779, 5.28, 2.723], [1.715, 2.895, 4.332], [8.112, 3.676, 7.698]]}}, "structure_relaxed_by_dft": {"cubic_cell_side_angstrom": 10.874, "positions_angstrom": {"Hf": [[3.489, 2.429, 10.145], [4.469, 1.988, 2.262], [5.276, 0.895, 7.039]], "Nb": [[2.574, 5.738, 9.145], [4.535, 4.494, 6.367], [7.605, 2.407, 4.54], [10.805, 2.607, 9.135], [6.234, 8.605, 7.207], [10.111, 2.102, 1.629], [3.176, 5.612, 3.372], [1.018, 9.77, 1.057], [3.241, 9.145, 5.67], [10.193, 6.811, 10.256], [7.088, 5.818, 10.047], [9.395, 8.667, 7.081]], "O": [[6.538, 8.746, 1.583], [9.609, 3.638, 2.582], [10.661, 7.535, 5.998], [6.374, 2.727, 2.799], [8.843, 2.668, 9.412], [0.765, 5.682, 10.094], [5.393, 0.133, 2.353], [5.159, 5.312, 4.549], [1.855, 2.648, 8.812], [2.521, 9.305, 2.14], [1.446, 9.754, 5.204], [7.972, 8.014, 6.009], [2.018, 10.205, 10.482], [3.346, 1.952, 3.858], [8.631, 0.981, 3.666], [9.915, 6.984, 3.495], [4.578, 9.16, 0.097], [10.264, 7.79, 8.609], [9.768, 10.249, 6.224], [1.925, 9.806, 7.874], [0.386, 1.716, 3.249], [7.13, 6.675, 3.42], [6.075, 7.168, 9.223], [1.012, 1.543, 5.769], [0.09, 2.944, 0.203], [4.037, 5.433, 7.841], [8.182, 7.637, 10.773], [2.921, 1.782, 0.976], [6.798, 5.59, 1.0], [7.632, 4.332, 4.241], [4.236, 4.226, 2.396], [1.524, 5.608, 7.579], [8.605, 2.558, 6.1], [3.532, 0.205, 6.211], [6.697, 1.757, 8.205], [9.669, 6.026, 1.147], [7.209, 10.822, 10.803], [4.117, 8.547, 7.263], [6.678, 4.131, 9.381], [5.76, 6.943, 6.429], [6.126, 1.722, 5.339], [0.168, 9.705, 3.155], [2.578, 7.389, 4.98], [8.321, 1.741, 1.104], [8.709, 9.427, 2.451], [4.186, 2.769, 6.893], [8.837, 5.55, 9.356], [0.06, 8.266, 0.466], [8.731, 5.487, 6.667], [4.406, 9.213, 4.277], [4.276, 6.895, 2.528], [5.542, 9.878, 8.685], [6.17, 10.095, 6.172], [1.56, 6.633, 2.805], [10.684, 0.337, 1.022], [7.887, 8.99, 8.322], [2.924, 7.453, 9.622], [2.91, 4.544, 5.094], [5.334, 2.321, 0.167], [0.19, 4.608, 4.779], [1.742, 4.224, 2.731], [6.444, 4.37, 6.622], [10.358, 3.809, 7.731], [3.363, 4.438, 10.245], [3.758, 0.848, 8.767], [10.859, 0.943, 8.455]], "Zr": [[0.762, 8.023, 4.143], [7.215, 6.09, 5.395], [4.512, 8.946, 2.205], [7.444, 10.833, 2.04], [7.084, 1.911, 10.154], [3.474, 9.399, 9.192], [10.728, 0.219, 4.581], [1.962, 0.829, 7.516], [6.559, 8.977, 10.332], [8.344, 7.53, 2.068], [6.173, 4.809, 2.785], [10.779, 5.485, 6.499], [10.78, 5.265, 2.731], [1.742, 2.908, 4.366], [8.143, 3.732, 7.71]]}}, "run_times": ["melt and quench on the learned potential PET-MAD-S 1.6 (with VASP's single points, to correct its pressure), 6 runs (96 to 103 atoms): 7,129 to 8,699 s each on 4 vCPUs (AMD EPYC).", "r²SCAN+rVV10 relaxation in VASP, 6 runs (96 to 103 atoms): 527 to 1,075 s each on 16 vCPUs (AMD EPYC, Intel Xeon).", "r²SCAN response to a field in VASP, 4 runs (96 to 99 atoms): 1,269 to 3,172 s each on 16 vCPUs (AMD EPYC, Intel Xeon).", "r²SCAN+rVV10 force constants in VASP, 4 runs (96 to 99 atoms): 494 to 637 s each on 16 vCPUs (AMD EPYC, Intel Xeon).", "r²SCAN+rVV10 elastic constants in VASP, 6 runs (96 to 103 atoms): 1,058 to 2,131 s each on 16 vCPUs (AMD EPYC, Intel Xeon).", "HSE06 levels in VASP, 4 runs (96 to 99 atoms): 171 to 332 s each on 16 vCPUs (AMD EPYC, Intel Xeon).", "r²SCAN optical spectrum in VASP, 4 runs (96 to 99 atoms): 938 to 1,272 s each on 16 vCPUs (AMD EPYC).", "r²SCAN response to a field in VASP (again, by damped steps, as the Born charges had missed their sum rule) (99 atoms): 8,386 s on 16 vCPUs (AMD EPYC)."]}